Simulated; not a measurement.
{"formula": "YCuTe2", "space_group": "P3m1", "property": "point defect", "of": {"defect": "I on Te's site", "site": ["Te", "1b", "1/3", "2/3", 0.7523]}, "method": {"name": "r²SCAN+rVV10 supercell at one k-point, searched from several starting structures in PBEsol, corrected for its size, and set against HSE06's band edges", "program": "VASP 6.6.1, with our DFT code for the band edges and the permittivity, and pydefect 0.10.1 for the correction"}, "notes": ["Charges from +1 to −1 were calculated, in a supercell of 48 atoms whose images lie 11.0 Å apart. There, at one mean-value k-point, away from Γ, VASP relaxed eleven defect structures with PBEsol, and then, with r²SCAN+rVV10, the best at each charge that the defect held. A relaxation stops, often at its first step in the second functional, once it is predicted to gain under 4 meV more in the first or 8 meV in the second, and that gain is counted. One that runs out of steps may have up to 50 meV left. The size correction (after Kumagai and Oba) uses a static permittivity of 13.5 to 18.2 by axis. Of two sites it is on the one that is lowest at a charge of +1, by 0.73 eV in PBEsol. Its other charges were started only there, and on another site its levels may differ.", "I₂ is taken as no richer than at 1000 K and 1 bar, and all else is at 0 K.", "Only the nearest neighbours are listed, so longer bonds may be left out.", "The remaining notes are on the crystal's structure and ground state.", "r²SCAN+rVV10 puts Cu's and Ag's filled d levels too high, so such a compound's gap is typically 0.6 to 1.1 eV too narrow, and can close.", "With spin–orbit coupling a gap in r²SCAN+rVV10 is usually too narrow, so it needn't be nearer the real one than the gap without."], "caution": "Some of these results are doubtful; see the notes after them.", "values": {"host_band_gap_eV": 1.13, "stable_charges": [1, 0], "transition_levels": [{"charges": "+1/0", "above_valence_band_eV": 1.1, "below_conduction_band_eV": 0.03, "kind": "shallow donor"}], "formation_energy_with_fermi_level_at_valence_band_top_eV": {"+1": 0.46, "0": 1.56}, "formation_energy_with_fermi_level_in_mid_gap_eV": 1.02, "growth_for_these_energies": {"favours_the_defect": "most", "chemical_potentials_from_elements_at_0_K_eV": {"I": -1.06, "Te": -0.19}, "in_equilibrium_with": ["the phases into which the crystal would decompose, in its place", "elemental Cu", "I₂ gas at 1000 K and 1 bar", "solid Cu₇Te₄ from OQMD"]}}, "structure": {"cell": {"a": 4.323, "c": 6.856}, "sites": [["Y", "1a", 0, 0, 0], ["Cu", "1b", "1/3", "2/3", 0.3732], ["Te", "1b", "1/3", "2/3", 0.7523], ["Te", "1c", "2/3", "1/3", 0.2771]], "relaxed_in": "r²SCAN+rVV10", "starting_structure": "a calculated one from the Open Quantum Materials Database"}, "ground_state": {"method": "r²SCAN+rVV10", "program": "our DFT code", "energy_above_hull_meV_per_atom": 29, "magnetic_order": "none"}, "notes_on_the_results": {"notes": ["Aligned by the mean electrostatic potential, HSE06's valence-band top lies 0.28 eV below r²SCAN+rVV10's, and its conduction-band bottom 0.09 eV above r²SCAN+rVV10's, whose gap is 0.76 eV with the supercell's settings. These values leave out spin–orbit coupling, which narrows the ground state's gap by 0.23 eV. Unless it is said below, a deep level stays put while those edges move, so its depth changes by that edge's shift.", "The level (+1/0) is shallow: no deeper state of its electron was found by a search that began in PBEsol, and a hydrogen-like model with a calculated band mass of 0.52 free-electron masses binds it by roughly 0.026 eV.", "At a charge of +1, it has 1 Cu at 2.87 Å and 3 Y at 3.13 to 3.16 Å, where Te had 1 Cu at 2.60 Å and 3 Y at 3.02 Å.", "These energies put the crystal 29 meV per atom above its competing phases of other formulas, which is within the functional's error, so it is taken as level with them, which narrows the chemical potentials' range or fixes them.", "At a charge of −1 the extra electrons spread widely from each of the search's usual starting structures that settled in PBEsol, whose conduction band lies too low. So four distorted starting structures were relaxed again at a k-point where that band lies 0.08 eV higher. None gave a settled structure with those electrons localised in the gap. A DX centre isn't ruled out.", "The remaining notes are on the crystal's structure and ground state.", "Another structure of this formula, one from the Materials Project in space group P2/m, lies 7 meV per atom below the crystal."], "on_the_method": {"known_error": "Twenty donors' levels were 0.15 eV from measured ones on average, but the seven deeper than 0.1 eV were 0.4 off and the worst 1.4; formation energies were 0.5 eV off for Schottky and Frenkel pairs, nearly all in halides, and a like calculation of neutral oxygen vacancies was 0.8 eV off."}}, "run_times": {"this_property": ["Our DFT code, r²SCAN single point, 2 runs (4 atoms): 6 s (108 k-points) and 9 s (450 k-points) on 4 vCPUs (AMD EPYC).", "Our DFT code, r²SCAN single point with band energies, 3 runs (4 atoms, 243 k-points): from 10 s (bands at 12 k-points) to 15 s (bands at 142 k-points) on 4 vCPUs (AMD EPYC), summing to 36 s.", "Our DFT code, HSE06 single point with band energies (4 atoms, 196 k-points, bands at 3 k-points): 43 s on 16 vCPUs (AMD EPYC).", "Our DFT code, HSE06 single point (4 atoms, 196 k-points): 27 s on 16 vCPUs (AMD EPYC).", "Our DFT code, r²SCAN single point with band energies (4 atoms, 240 k-points, bands at 4 k-points): 5 s on 4 vCPUs (AMD EPYC).", "Our DFT code, r²SCAN DFPT Γ-point phonons, permittivity and Born charges with their ground state (4 atoms, 196 k-points, 700-point k-mesh for the density and further k-points of its own for the field's response): 81 s on 4 vCPUs (AMD EPYC).", "pydefect, finite-size charge corrections, 10 runs: 2 s each on 4 vCPUs (Intel Xeon), summing to 20 s.", "Its runs, timed or not, include those on the perfect crystal, and any on an element, but not those behind its hull of competing phases."]}}